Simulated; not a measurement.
{"formula": "CaMgZn2O4", "space_group": "I-42m", "property": "refractive index and optical absorption", "method": {"name": "r²SCAN by independent particles, moved to HSE06's gap, without excitons, local fields, phonons or spin–orbit coupling", "program": "dft", "known_error": "In our tests on 54 crystals with direct gaps over 1.2 eV, it missed the refractive index measured below the gap by 3% on average, while Abbe numbers were about a quarter too high, and absorption near the edge was often only half the measured."}, "notes": ["The onsets share the error of HSE06's gap. In our tests on 31 oxides and halides of Zn, Cd, Ga, In, Ge, Sn or Sb, HSE06's gap was nearly always narrower than the measured one, by 0.55 eV on average.", "The remaining notes are on the crystal's structure and ground state.", "The gap of an oxide of Zn, Cd, In or tetravalent Sn in r²SCAN is often half the real one."], "values": {"refractive_index_at_long_wavelengths": 1.82, "electronic_permittivity": 3.32, "refractive_index_at_589_nm": 1.86, "refractive_index_at_589_nm_by_polarisation": {"across c": 1.87, "along c": 1.85}, "birefringence_at_long_wavelengths": 0.029, "birefringence_at_589_nm": 0.029, "abbe_number": 26, "onset_of_direct_absorption_at_1_per_μm_eV": 3.71, "onset_above_band_gap_eV": 0.1, "onset_of_direct_absorption_at_10_per_μm_eV": 4.38, "direct_absorption_at_589_nm_per_μm": 0, "efficiency_of_an_ideal_solar_cell_0.5_μm_thick_by_direct_absorption_percent": 0.5}, "structure": {"cell": {"a": 4.887, "c": 8.63}, "sites": [["Ca", "2a", 0, 0, 0], ["Mg", "2b", 0, 0, 0.5], ["Zn", "4d", 0, 0.5, 0.25], ["O", "8i", 0.227, 0.227, 0.3643]], "relaxed_in": "r²SCAN", "starting_structure": "a calculated one from the Alexandria database"}, "ground_state": {"method": "r²SCAN", "program": "dft", "energy_above_hull_meV_per_atom": 115, "magnetic_order": "none"}, "notes_on_the_results": {"notes": ["Every transition is moved up by 1.15 eV, which makes the least direct gap 3.66 eV, as in HSE06. The band gap in HSE06 is 3.61 eV, and without phonons nothing is absorbed between the two.", "The transition across r²SCAN's least direct gap, at Γ, is allowed: its Kane energy 2|p|²/m is 1.76 eV, as a mean over polarisations (0.00 across c and 5.3 along c).", "Some polarisation reaches 1 per μm at 3.67 eV, and at 3.85 eV all of them do, a spread of 0.19 eV. By axis, it is first reached at 3.85 eV across c and 3.67 eV along c.", "Up to 11 eV, the mean ε₂, smoothed by 0.1 eV, has a peak of 4.3 at 9.1 eV."]}, "run_times": {"this_property": ["HSE06 single point with band energies (8 atoms, 5×5×5 k-mesh, bands at 4 k-points): 14 s on 16 vCPUs (AMD EPYC).", "r²SCAN single point with independent-particle optics (8 atoms, 200 k-points, 100-point k-mesh for the optics, 63 bands, k·p interpolation between the k-points): 25 s on 4 vCPUs (AMD EPYC).", "r²SCAN single point with independent-particle optics (8 atoms, 200 k-points, 1 k-point for the optics, 18 empty bands): 9 s on 4 vCPUs (AMD EPYC).", "Together these used 6.0 vCPU-minutes."]}}